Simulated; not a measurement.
{"formula": "Mg2Pd3Al5", "space_group": "Cmc2_1", "property": "plasma frequency and Fermi velocity", "method": {"name": "r²SCAN", "program": "The DFT code and BoltzTraP2 26.3.1", "known_error": "In our tests on 28 metals, its plasma frequencies missed the measured ones by 13% in the median and were mostly too high, most of all in the magnets Fe and FeSn, at 1.7 and 2.6 times the measured."}, "notes": ["BoltzTraP2 interpolated the bands from 2070 irreducible k-points. The sums over the Fermi surface are at 300 K, without spin–orbit coupling. The plasma frequency is Drude's, unscreened. All electrons are taken to have one mean free path λ, which isn't calculated. Correlations that make electrons heavier are left out."], "values": {"plasma_frequency_eV": 4.4, "rms_fermi_velocity_1e5_m_per_s": 6.39, "resistivity_times_mean_free_path_1e-16_ohm_m2": 17.3, "lowest_plasma_frequency_eV": 3.15, "highest_plasma_frequency_eV": 5.42, "resistivity_times_mean_free_path_along_best_axis_1e-16_ohm_m2": 12.1, "resistivity_times_mean_free_path_along_worst_axis_1e-16_ohm_m2": 32.7}, "structure": {"cell": {"a": 4.247, "b": 24.367, "c": 6.339}, "sites": [["Mg", "4a", 0, 0.0281, 0], ["Mg", "4a", 0, 0.3056, 0.2415], ["Pd", "4a", 0, 0.126, 0.7714], ["Pd", "4a", 0, 0.273, 0.7527], ["Pd", "4a", 0, 0.4661, 0.8078], ["Al", "4a", 0, 0.0899, 0.3933], ["Al", "4a", 0, 0.199, 0.0508], ["Al", "4a", 0, 0.1995, 0.461], ["Al", "4a", 0, 0.3773, 0.5961], ["Al", "4a", 0, 0.4321, 0.1872]], "relaxed_in": "r²SCAN", "starting_structure": "a calculated one from the Alexandria database"}, "ground_state": {"method": "r²SCAN", "program": "dft", "energy_above_hull_meV_per_atom": 74, "magnetic_order": "none"}, "notes_on_the_results": {"notes": ["The plasma frequency is 5.42 eV along a, 4.34 along c and 3.15 along b, with a root mean square of 4.40. On their own k-mesh, these sums have 0.30 states per eV and atom at the Fermi level.", "The resistivity times λ is 12.1 × 10⁻¹⁶ Ω m² along a, 16.5 along c and 32.7 along b, with a harmonic mean of 17.3."]}, "run_times": {"this_property": ["r²SCAN single point with band energies, 11 runs (20 atoms, 162 k-points): from 23 s (bands at 62 k-points) to 83 s (bands at 690 k-points) on 16 vCPUs (AMD EPYC), summing to 10 min.", "BoltzTraP2, band interpolation and Boltzmann transport, 5 runs (20 atoms, 12 bands): from 6 s (62 irreducible k-points) to 29 s (2,070 irreducible k-points) on 4 vCPUs (AMD EPYC), summing to 60 s.", "Together these used 2.8 vCPU-hours."]}}